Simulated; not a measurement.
{"formula": "NiWO4", "space_group": "P2/c", "property": "core-level binding energy in X-ray photoemission", "of": {"line": "W 4f7/2"}, "method": {"name": "HSE06 without the valence electrons' spin–orbit coupling, with a core electron taken out of one atom in a supercell of 96 atoms, and the valence electrons relaxed (ΔSCF)", "program": "dft", "known_error": "In our tests without moments, this calculation in HSE06 put 15 measured lines of elements past Ti too low by 0.4 to 2.8 eV, so only differences between one element's crystals should be set against measurements."}, "notes": ["The spins were started in the crystal's antiferromagnetic order, but without its U.", "Counted from the valence band's top, an energy tells as much of that top as of the atom's charge, and a spectrum that is counted from the Fermi level would lie higher.", "The energies are the calculation's own, with no measured line to set their scale. In the supercell, the DFT code's search for a lower state of the electrons was off. Satellites, vibrations and surfaces are left out.", "The remaining notes are on the crystal's structure and ground state.", "In our tests on oxides of divalent Mn or Ni, the gap in r²SCAN with a U was mostly too narrow, by up to 1.8 eV.", "r²SCAN+U can choose the wrong magnetic order, or give one to a crystal that really has none."], "values": {"binding_energy_from_the_valence_band_top_eV": 32.53, "counted_from": "the valence band's top"}, "structure": {"cell": {"a": 4.611, "b": 5.674, "c": 4.918, "beta": 89.97}, "sites": [["Ni", "2e", 0, 0.158, 0.25], ["W", "2f", 0.5, 0.6799, 0.25], ["O", "4g", 0.2421, 0.1227, 0.5967], ["O", "4g", 0.2809, 0.392, 0.068]], "relaxed_in": "r²SCAN+U (U = 2.4 eV on Ni and 3 eV on W)", "starting_structure": "a measured one from the Crystallography Open Database"}, "ground_state": {"method": "r²SCAN+U", "program": "dft", "energy_above_hull_meV_per_atom": 0, "magnetic_order": "antiferromagnetic"}, "notes_on_the_results": {"notes": ["The same calculation in plain r²SCAN gives 33.79 eV. Part of that difference is the core's own, and alike in all of the element's crystals.", "The hole leaves the supercell charged. The DFT code adds 0.38 eV for its periodic images, with the electrons' permittivity of 5.2 to 5.8 that it gives in PBEsol+U."]}, "run_times": {"this_property": ["HSE06 single point (24 atoms, 16 k-points, spin-polarised): 31 s on 16 vCPUs (AMD EPYC).", "PBEsol+U DFPT permittivity and Born charges with their ground state (24 atoms, 36 k-points, 144-point k-mesh for the field's response in a reduced basis, spin-polarised): 3.7 min on 16 vCPUs (AMD EPYC).", "pydefect, image-charge correction: 2 s on 4 vCPUs (AMD EPYC).", "HSE06 ΔSCF core-level binding energy from a ground state and a core-hole run (96 atoms, 4 k-points, spin-polarised): 42 min on 32 vCPUs (AMD EPYC).", "r²SCAN+U single point (24 atoms, 16 k-points, spin-polarised): 10 s on 4 vCPUs (AMD EPYC).", "r²SCAN single point (24 atoms, 16 k-points, spin-polarised): 9 s on 4 vCPUs (AMD EPYC).", "r²SCAN ΔSCF core-level binding energy from a ground state and a core-hole run (96 atoms, 4 k-points, spin-polarised): 2.8 min on 16 vCPUs (AMD EPYC).", "Together these used 24 vCPU-hours."]}}